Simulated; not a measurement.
{"formula": "VMoCr2", "space_group": "F-43m", "property": "relaxed structure and formation energy", "method": {"name": "r²SCAN", "program": "dft", "known_error": "On magnetic metals in our tests, it missed measured formation enthalpies by 0.08 eV per atom and volumes by 2% on average. Its competing phases and elements may have used any of our builds. Put on one zero, their energies agreed within 0.13 meV per atom in nine of ten, but about one magnetic run in fifty ended in another state."}, "notes": ["A learned potential took the relaxation's first steps, and DFT finished it. No distortion of lower symmetry was looked for, except any that an order of spins or orbitals brings, so the crystal may be unstable against one.", "The hull is built from a list of measured and predicted phases of these elements, in the same method. Most of those were relaxed by a learned potential and then loosely by DFT, which in a few left the potential's cell as it was.", "In our tests the cohesive energies of 22 transition metals missed by 0.4 eV per atom on average, and a compound carries its elements' errors in proportion.", "The states at the Fermi level are averaged over about 0.1 eV.", "A label such as Cr1 counts that element's sites, in the structure's order.", "The formation energy is relative to bcc V, bcc Mo and antiferromagnetic bcc Cr.", "Our list of phases has no other structure of this formula, so none was compared.", "r²SCAN puts the magnetic metals Cr, Fe and Co too low in energy beside many of their compounds, so one that has been made can seem unstable, most of all where that element is among its competing phases. In our tests, the formation energies of CoSb, Co₂P, Zr₂Co, HfCo₂, FeGe, FeSi and Cr₃Si lay about 0.1 to 0.2 eV per atom above measured ones, but those of Pt's alloys with Cr or Fe (CrPt₃, FePt, FePt₃ and Fe₃Pt) lay about as far below.", "r²SCAN can give a metal moments that are too large, or that the real one lacks, and can choose the wrong order."], "values": {"formation_energy_eV_per_atom": 0.056, "energy_above_hull_meV_per_atom": 121, "cohesive_energy_eV_per_atom": 4.26, "band_gap_eV": 0.0, "states_at_fermi_level_per_eV_per_atom": 0.91, "unenhanced_sommerfeld_coefficient_mJ_per_K2_per_mol_of_atoms": 2.15, "density_g_per_cm3": 7.68, "volume_Å3_per_atom": 13.55, "magnetic_order": "ferrimagnetic", "kind_of_order_is_decided_in_this_method": true, "net_moment_μB_per_formula_unit": 0.08, "dimensions_of_bonding": 3, "is_polar": false, "nearest_neighbours_Å": {"Mo–Cr": 2.6, "V–Cr": 2.6, "V–Mo": 2.6}, "neighbours": {"V": "4 Mo at 2.60 Å and 10 Cr (4 at 2.60 and 6 at 3.00 Å)", "Mo": "4 V at 2.60 Å and 10 Cr (4 at 2.60 and 6 at 3.00 Å)", "Cr1": "4 Mo at 2.60 Å, 4 Cr at 2.60 Å and 6 V at 3.00 Å", "Cr2": "4 V at 2.60 Å, 4 Cr at 2.60 Å and 6 Mo at 3.00 Å"}, "lowest_mixture_of_other_formulas": [{"formula": "VMo", "space_group": "Pm-3m", "share_of_atoms": 0.5, "formation_energy_eV_per_atom": -0.13, "structure_is_from": "OQMD"}, {"formula": "Cr", "share_of_atoms": 0.5}], "energy_above_that_mixture_meV_per_atom": 121}, "structure": {"cell": {"a": 6.008}, "sites": [["V", "4a", 0, 0, 0], ["Mo", "4c", 0.25, 0.25, 0.25], ["Cr", "4b", 0.5, 0.5, 0.5], ["Cr", "4d", 0.75, 0.75, 0.75]], "relaxed_in": "r²SCAN", "before_relaxation": {"source": "a calculated one from the Open Quantum Materials Database", "space_group": "F-43m", "cell": {"a": 5.908}, "sites": [["V", "4a", 0, 0, 0], ["Mo", "4c", 0.25, 0.25, 0.25], ["Cr", "4b", 0.5, 0.5, 0.5], ["Cr", "4d", 0.75, 0.75, 0.75]]}}, "run_times": {"relaxation_and_ground_state": ["The learned potential PET-OMat, first guess at the structure, which DFT may not use (4 atoms): 8 s on 4 vCPUs (AMD EPYC).", "r²SCAN single point, 7 runs (4 atoms, spin-polarised): from 9 s (9×9×9 k-mesh, light settings) to 45 s (1,024 k-points, light settings) on 4 vCPUs (Intel Xeon), summing to 3.1 min.", "r²SCAN relaxation, 5 runs (4 atoms): from 7 s (9×9×9 k-mesh, 4 steps) to 24 s (9×9×9 k-mesh, spin-polarised, 6 steps) on 4 vCPUs (Intel Xeon), summing to 87 s.", "r²SCAN relaxation, 2 runs (4 atoms, 16×16×16 k-mesh, spin-polarised, 5 steps): 12 to 18 s each on 16 vCPUs (Intel Xeon).", "r²SCAN single point, 15 runs (light settings): from 4 s (4 atoms, 9×9×9 k-mesh, spin-polarised) to 76 s (8 atoms, 512 k-points, spin-polarised) on 4 vCPUs (Intel Xeon), summing to 8.6 min.", "r²SCAN single point, 4 runs (16 atoms, 256 k-points, spin-polarised, light settings): 11 to 33 s each on 16 vCPUs, summing to 86 s.", "r²SCAN single point with band energies (4 atoms, 16×16×16 k-mesh, bands at 145 k-points, spin-polarised): 31 s on 4 vCPUs (Intel Xeon).", "Together these used 86 vCPU-minutes."]}}